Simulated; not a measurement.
{"material": "amorphous SiO₂/largely crystalline HfO₂ with an oxide layer of 75% Al and 25% Ti", "family": "dipole layers between amorphous silica and largely crystalline hafnia", "design": {"dopant": "Al", "codopant": "Ti", "share": 25}, "added_cations_1e14_per_cm2": {"Al": 5.44, "Ti": 1.81}, "method": "Learned potentials made this structure. NEP89 quenched the two films, and PET-MAD relaxed them, and then, with every mass set to 25 u, melted the middle of the stack at 5000 K, held it at 3200 K for 4.5 ps, cooled it to 1400 K in 9 ps and then to 100 K, and relaxed it. r²SCAN at 500 eV (PAW, Γ point, dipole correction) then relaxed it for up to 12 steps, towards 0.12 eV/Å. Atoms tagged 0 stayed where the potentials put them, and those tagged 2 moved as one body. The undoped stacks' and crystalline oxides' values were calculated beforehand in the DFT code, with the same PAW files. A threshold shift is the vacuum step of a blank, which is the same stack with a layer of HfO₂, less this stack's.", "check_against_measurements": "This method missed its check: for six elements, differences between mean shifts were 0.32 V off, where 0.25 was allowed and predicting no change gives 0.44. That supports a large change's direction, and not its size. The other quantities are unchecked. Measured with Al alone, in other stacks: +40 mV for each 10¹⁴/cm² (Suarez-Segovia et al., IEEE Electron Device Letters), and +0.12 V for 0.56 nm of its oxide (Zheng et al., IEEE Transactions on Electron Devices, 2022). Measured with Ti alone, in other stacks: about +0.25 V for 1 nm of its oxide (Maeng et al., Applied Physics Letters 96, 082905, 2010).", "limits": "There is no silicon channel, gate metal or fixed charge, and the layer was put at the interface by hand. The potentials have no explicit long-range electrostatics. PET-MAD's energies favour large dipoles more than r²SCAN's do, so it probably exaggerates differences between layers. The slab's free faces can set its gap. The melt's height is fixed by an assumed volume for each oxide, which the added thickness mostly repeats.", "note": "This is one small glass. Its step scatters from glass to glass by 0.6 to 1.2 V, depending on the layer, so only the mean of many is a prediction. A state's shares are as the DFT code divides it among the atoms, and another division would give other shares.", "zero_of_the_shifts": "The blank only adds HfO₂ to HfO₂, which should shift nothing, yet its vacuum step lies 0.26 ± 0.05 V from that of the stack with no layer, for an unknown cause. So the zero of these shifts is unsure by about that much, and those from the blank were mostly more negative than the measured ones.", "threshold_shift_of_all_cells_V": {"mean": 0.167, "standard_error": 0.069, "cells": 128, "mean_from_the_stack_with_no_layer": 0.431}, "r2SCAN": {"vacuum_step_hafnia_less_silica_eV": -0.727, "slab_gap_eV": 2.813, "highest_filled_state_shares": {"O": 0.94, "Si": 0.0, "Hf": 0.06, "Al": 0.0, "Ti": 0.0}, "lowest_empty_state_shares": {"O": 0.21, "Si": 0.01, "Hf": 0.01, "Al": 0.01, "Ti": 0.77}, "threshold_shift_V": -0.695, "largest_force_left_eV_per_angstrom": 0.074, "dopants": {"Al": {"effective_coordination_number": 4.2, "oxygen_bond_angstrom": 1.796, "share_of_its_oxygens_on_Si": 0.41, "share_of_its_oxygens_on_Hf": 0.59}, "Ti": {"effective_coordination_number": 4.46, "oxygen_bond_angstrom": 1.888, "share_of_its_oxygens_on_Si": 0.67, "share_of_its_oxygens_on_Hf": 0.22}}, "Si_O_Si_bridges": 40, "oxygens_on_one_Si": 16, "O_O_bonds": 0}, "structure_from_the_learned_potentials": {"cell_angstrom": [10.5, 10.5, 28.0], "elements": "O O Si O O O O O O Si Si O Si Si Si O O O Si O O O Si O O O Si Si O O Si O O O Si O Si O O Si O O O O O Si O Si O Si Si O O Si Si Si O O O O O Si O O O O Si Si O O O O Hf Hf O Hf O O Hf O Hf O O Hf Hf O Hf O Hf O O O O O O Hf O O O O O Hf O Hf O O Hf Hf O O Hf O O O O O O O O O Hf O O O O Hf O O Hf Hf Hf O O Hf O Hf Hf O O O O O Hf O O Al O O O O Al Al O O Al Ti O Ti O O Al O Al O O", "tags": "100001000111110101000100000111101001000111011101100111001001000100101010111212121111222121222211111122111121212122212122121122121111222222221122111111111111111111111", "positions_angstrom": [[5.414, 4.35, 10.053], [2.27, 1.735, 8.21], [4.449, 5.534, 6.013], [8.019, 7.15, 5.02], [8.524, 3.012, 6.244], [0.191, 4.811, 10.359], [5.318, 6.712, 5.272], [0.569, 9.319, 8.46], [6.514, 10.289, 7.51], [2.837, 0.764, 9.406], [2.409, 7.042, 12.126], [6.106, 8.578, 9.772], [0.495, 1.286, 11.463], [8.849, 9.901, 12.835], [6.81, 8.898, 8.328], [6.094, 9.621, 14.719], [5.598, 1.404, 5.647], [8.349, 9.032, 8.928], [6.651, 0.181, 5.912], [6.735, 7.722, 7.218], [9.37, 0.597, 7.664], [1.567, 1.283, 14.802], [8.494, 4.187, 7.357], [1.124, 5.967, 8.136], [9.398, 8.479, 6.711], [2.342, 7.92, 6.989], [1.857, 1.486, 6.622], [9.643, 3.629, 10.004], [4.214, 1.263, 10.093], [2.957, 6.035, 15.474], [7.198, 0.266, 15.177], [7.057, 4.287, 8.057], [6.696, 1.719, 15.586], [2.818, 5.676, 5.919], [5.484, 4.293, 8.402], [1.023, 2.372, 12.53], [4.62, 2.615, 6.145], [8.17, 0.663, 5.475], [8.886, 5.684, 6.941], [6.867, 8.412, 11.23], [1.146, 6.921, 13.109], [3.252, 8.36, 12.402], [1.88, 10.378, 6.39], [7.742, 9.718, 11.648], [8.174, 4.015, 10.624], [1.477, 5.557, 9.677], [4.791, 5.529, 7.608], [1.027, 2.622, 14.14], [4.719, 0.434, 12.555], [1.972, 9.331, 7.624], [1.638, 6.504, 6.669], [6.25, 4.916, 12.269], [10.185, 0.063, 12.177], [6.682, 3.842, 11.152], [9.27, 1.555, 6.34], [6.573, 7.714, 5.598], [2.759, 4.586, 9.791], [0.367, 1.914, 6.063], [4.869, 4.063, 5.413], [6.308, 2.292, 11.4], [4.868, 2.918, 7.747], [9.285, 6.987, 6.059], [3.149, 9.836, 8.616], [8.121, 4.333, 16.757], [9.59, 3.572, 8.385], [6.321, 9.27, 5.126], [4.764, 1.703, 11.57], [9.541, 9.507, 7.967], [1.716, 0.673, 10.584], [3.066, 2.214, 5.825], [10.008, 2.144, 10.499], [0.346, 6.641, 5.667], [4.846, 4.362, 18.905], [8.518, 3.842, 18.854], [7.553, 9.941, 16.613], [3.126, 0.753, 21.443], [4.992, 8.299, 17.137], [8.376, 9.844, 20.964], [4.866, 9.579, 18.776], [6.624, 7.439, 22.977], [8.404, 10.311, 18.713], [3.316, 5.837, 19.281], [4.671, 3.022, 17.318], [3.013, 1.867, 17.768], [10.125, 6.0, 21.454], [3.122, 4.626, 22.928], [8.379, 3.336, 22.55], [1.735, 0.24, 17.202], [4.877, 8.587, 22.548], [6.982, 8.675, 18.965], [1.377, 7.116, 21.162], [4.874, 1.871, 21.157], [4.876, 7.118, 21.159], [3.124, 9.876, 22.911], [8.31, 1.76, 18.026], [8.236, 7.153, 18.637], [10.23, 0.496, 19.385], [6.437, 0.531, 19.274], [5.814, 8.081, 12.445], [9.786, 8.681, 18.472], [10.124, 7.438, 22.977], [3.126, 5.999, 21.454], [3.045, 0.496, 19.362], [3.401, 6.876, 17.451], [5.141, 4.474, 14.704], [10.348, 3.242, 19.0], [6.625, 6.003, 21.451], [1.362, 4.475, 18.865], [10.13, 2.186, 22.971], [3.055, 3.253, 19.258], [8.376, 8.59, 22.549], [10.068, 3.089, 14.661], [8.381, 4.595, 20.971], [1.38, 1.87, 21.152], [1.371, 9.842, 20.964], [6.856, 5.804, 19.324], [6.628, 9.882, 22.92], [10.472, 5.615, 15.475], [4.881, 9.843, 20.965], [10.13, 4.628, 22.928], [1.185, 9.67, 18.831], [3.126, 2.183, 22.977], [6.534, 3.252, 19.039], [5.029, 5.638, 17.324], [4.871, 4.592, 20.971], [4.875, 3.335, 22.552], [7.587, 7.097, 16.741], [6.626, 4.629, 22.922], [10.473, 7.439, 14.537], [6.427, 5.356, 15.866], [6.296, 1.794, 17.561], [4.658, 0.518, 17.406], [8.374, 7.119, 21.16], [10.128, 0.751, 21.444], [6.626, 2.189, 22.973], [1.376, 8.586, 22.548], [6.626, 0.753, 21.445], [3.128, 7.436, 22.98], [10.125, 9.88, 22.919], [8.377, 1.87, 21.157], [0.846, 8.807, 15.503], [9.77, 5.769, 19.215], [1.378, 3.335, 22.55], [1.376, 4.591, 20.969], [9.074, 8.447, 13.552], [3.797, 4.448, 11.147], [6.073, 7.035, 14.755], [1.882, 6.855, 10.594], [3.379, 9.65, 14.786], [7.747, 7.044, 11.502], [6.439, 8.366, 16.068], [1.587, 4.942, 15.989], [2.922, 8.497, 18.627], [1.534, 5.989, 17.504], [9.174, 4.426, 15.273], [4.477, 9.368, 13.446], [3.376, 5.642, 12.457], [6.93, 6.44, 13.061], [8.037, 5.419, 14.277], [8.33, 0.378, 14.022], [1.861, 10.232, 15.483], [3.928, 3.0, 12.06], [3.557, 4.92, 14.195], [2.054, 3.921, 14.431], [1.785, 3.473, 17.047]]}, "structure_after_r2SCAN": {"cell_angstrom": [10.5, 10.5, 28.0], "elements": "O O Si O O O O O O Si Si O Si Si Si O O O Si O O O Si O O O Si Si O O Si O O O Si O Si O O Si O O O O O Si O Si O Si Si O O Si Si Si O O O O O Si O O O O Si Si O O O O Hf Hf O Hf O O Hf O Hf O O Hf Hf O Hf O Hf O O O O O O Hf O O O O O Hf O Hf O O Hf Hf O O Hf O O O O O O O O O Hf O O O O Hf O O Hf Hf Hf O O Hf O Hf Hf O O O O O Hf O O Al O O O O Al Al O O Al Ti O Ti O O Al O Al O O", "tags": "100001000111110101000100000111101001000111011101100111001001000100101010111212121111222121222211111122111121212122212122121122121111222222221122111111111111111111111", "positions_angstrom": [[5.42, 4.355, 10.039], [2.27, 1.735, 8.21], [4.449, 5.534, 6.013], [8.019, 7.15, 5.02], [8.524, 3.012, 6.244], [0.212, 4.787, 10.36], [5.318, 6.712, 5.272], [0.569, 9.319, 8.46], [6.514, 10.289, 7.51], [2.85, 0.763, 9.398], [2.419, 7.081, 12.043], [6.045, 8.613, 9.726], [0.495, 1.253, 11.41], [8.825, 9.894, 12.722], [6.81, 8.898, 8.328], [6.096, 9.631, 14.578], [5.598, 1.404, 5.647], [8.346, 9.025, 8.923], [6.651, 0.181, 5.912], [6.735, 7.722, 7.218], [9.37, 0.597, 7.664], [1.713, 1.346, 14.714], [8.494, 4.187, 7.357], [1.124, 5.967, 8.136], [9.398, 8.479, 6.711], [2.342, 7.92, 6.989], [1.857, 1.486, 6.622], [9.656, 3.613, 10.0], [4.216, 1.291, 10.078], [2.996, 6.078, 15.318], [7.191, 0.284, 15.028], [7.057, 4.287, 8.057], [6.675, 1.734, 15.412], [2.818, 5.676, 5.919], [5.484, 4.293, 8.402], [1.035, 2.346, 12.452], [4.62, 2.615, 6.145], [8.17, 0.663, 5.475], [8.886, 5.684, 6.941], [6.839, 8.445, 11.158], [1.143, 6.98, 13.01], [3.258, 8.41, 12.262], [1.88, 10.378, 6.39], [7.708, 9.764, 11.544], [8.196, 4.002, 10.633], [1.484, 5.543, 9.662], [4.791, 5.529, 7.608], [1.092, 2.654, 14.048], [4.694, 0.483, 12.542], [1.972, 9.331, 7.624], [1.638, 6.504, 6.669], [6.259, 4.952, 12.222], [10.193, 0.012, 12.096], [6.695, 3.855, 11.144], [9.27, 1.555, 6.34], [6.573, 7.714, 5.598], [2.771, 4.58, 9.753], [0.367, 1.914, 6.063], [4.869, 4.063, 5.413], [6.304, 2.311, 11.392], [4.868, 2.918, 7.747], [9.285, 6.987, 6.059], [3.149, 9.836, 8.616], [8.143, 4.344, 16.599], [9.59, 3.572, 8.385], [6.321, 9.27, 5.126], [4.754, 1.744, 11.555], [9.541, 9.507, 7.967], [1.725, 0.638, 10.557], [3.066, 2.214, 5.825], [10.011, 2.113, 10.449], [0.346, 6.641, 5.667], [4.794, 4.356, 18.725], [8.492, 3.841, 18.696], [7.558, 9.952, 16.447], [3.116, 0.762, 21.251], [5.008, 8.315, 16.987], [8.366, 9.854, 20.772], [4.83, 9.618, 18.592], [6.614, 7.449, 22.786], [8.397, 10.33, 18.534], [3.301, 5.856, 19.102], [4.628, 3.038, 17.131], [2.97, 1.897, 17.577], [10.115, 6.01, 21.262], [3.112, 4.635, 22.736], [8.369, 3.345, 22.359], [1.702, 0.247, 17.045], [4.867, 8.596, 22.356], [6.998, 8.686, 18.785], [1.367, 7.126, 20.97], [4.864, 1.88, 20.966], [4.866, 7.128, 20.968], [3.113, 9.886, 22.719], [8.275, 1.778, 17.852], [8.247, 7.172, 18.479], [10.22, 0.506, 19.192], [6.417, 0.544, 19.078], [5.81, 8.108, 12.374], [9.788, 8.687, 18.285], [10.114, 7.448, 22.785], [3.116, 6.009, 21.262], [3.042, 0.519, 19.17], [3.407, 6.903, 17.296], [5.187, 4.479, 14.598], [10.327, 3.249, 18.822], [6.615, 6.012, 21.259], [1.306, 4.514, 18.68], [10.119, 2.195, 22.779], [3.009, 3.266, 19.071], [8.366, 8.599, 22.357], [10.124, 3.094, 14.561], [8.371, 4.604, 20.779], [1.37, 1.879, 20.96], [1.361, 9.851, 20.772], [6.889, 5.806, 19.131], [6.618, 9.891, 22.728], [10.49, 5.638, 15.319], [4.871, 9.852, 20.773], [10.12, 4.638, 22.737], [1.156, 9.669, 18.663], [3.116, 2.192, 22.786], [6.496, 3.272, 18.852], [5.037, 5.657, 17.172], [4.861, 4.602, 20.78], [4.865, 3.345, 22.361], [7.62, 7.122, 16.57], [6.616, 4.638, 22.73], [10.414, 7.457, 14.401], [6.454, 5.374, 15.762], [6.26, 1.815, 17.389], [4.626, 0.537, 17.209], [8.364, 7.128, 20.968], [10.118, 0.76, 21.252], [6.616, 2.198, 22.782], [1.366, 8.595, 22.357], [6.616, 0.763, 21.254], [3.118, 7.446, 22.788], [10.115, 9.889, 22.727], [8.367, 1.879, 20.966], [0.758, 8.882, 15.297], [9.801, 5.781, 19.044], [1.368, 3.344, 22.358], [1.366, 4.6, 20.777], [8.98, 8.416, 13.415], [3.812, 4.478, 11.102], [6.098, 7.046, 14.62], [1.882, 6.874, 10.519], [3.361, 9.58, 14.706], [7.714, 7.074, 11.357], [6.454, 8.383, 15.932], [1.609, 5.003, 15.823], [2.91, 8.525, 18.442], [1.531, 6.048, 17.327], [9.208, 4.433, 15.134], [4.465, 9.377, 13.357], [3.399, 5.702, 12.369], [6.977, 6.486, 12.975], [8.093, 5.445, 14.136], [8.346, 0.393, 13.901], [1.853, 10.244, 15.345], [3.922, 3.044, 12.034], [3.614, 4.942, 14.082], [2.091, 3.974, 14.279], [1.756, 3.527, 16.864]]}, "run_times": ["melt and quench of 2 cells with the learned potential PET-MAD, 64 runs (165 atoms): 2,324 to 6,083 s each on 4 vCPUs (AMD EPYC, Intel Xeon).", "r²SCAN relaxation, 128 runs (165 atoms): 109 to 715 s each on 16 vCPUs (AMD EPYC, Intel Xeon).", "HSE06 single point, 4 runs (165 atoms): 461 to 932 s each on 16 vCPUs (AMD EPYC, Intel Xeon)."]}